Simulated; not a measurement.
{"formula": "TaB2", "space_group": "P6/mmm", "property": "the elastic constants, and the bulk, shear and Young's moduli", "method": {"name": "small strains, starting from the crystal as relaxed in SCAN", "program": "VASP 6.6.1", "run_in": "SCAN", "as_run": ["VASP strained the relaxed crystal, in SCAN."], "in_general": "The cell is strained slightly along each independent direction, its atoms are relaxed, and the elastic constants are read from the stresses, in the ground state's own method and magnetic order. The moduli are Hill's means for a dense polycrystal at 0 K. They say how a perfect crystal gives at first, and nothing of when it yields or breaks. Our DFT code, VASP or ABINIT gives the forces and stresses, and our own scripts fit the constants to them. Outside our DFT code they also relax the atoms, and they correct VASP's stress for its cutoff."}, "notes": ["VASP strained the relaxed crystal, in SCAN."], "structure": {"cell": {"a": 3.071, "c": 3.316}, "sites": [["Ta", "1a", 0, 0, 0], ["B", "2d", "1/3", "2/3", 0.5]], "relaxed_in": "SCAN", "starting_structure": "a measured one from the Crystallography Open Database"}, "values": {"bulk_modulus_in_GPa": 320, "shear_modulus_in_GPa": 199, "Young's_modulus_in_GPa": 494}, "notes_on_the_results": {"notes": ["Elastic constants in GPa (atoms relaxed under strains of about 2%, x along a and y in the plane of a and b): C₁₁ = 630, C₁₂ = 147, C₁₃ = 226, C₃₃ = 436, C₄₄ = 210.", "A polycrystal, by Hill's mean: bulk modulus 320 GPa, shear modulus 199 GPa, Young's modulus 494 GPa, Poisson's ratio 0.24."]}, "run_times": {"this_calculation": ["The learned potential PET-OMat, finite-difference Hessian to precondition DFT's relaxation, 4 runs (3 atoms): 1 to 13 s each on 4 vCPUs (Intel Xeon), summing to 25 s.", "VASP, SCAN relaxation in a fixed cell for the elastic constants, 4 runs (3 atoms, 12,672 k-points): from 53 s (1 step) to 11 min (2 steps) on 16 vCPUs, summing to 21 min.", "Together these used 5.7 vCPU-hours."]}}